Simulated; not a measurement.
{"formula": "Ba3Rh4Sn16", "space_group": "I4/mmm", "property": "Mössbauer parameters", "of": {"nucleus": "119Sn"}, "method": {"name": "r²SCAN", "program": "dft", "known_error": "In our tests its isomer shifts missed 27 measured ones by 0.12 mm/s on average, and its splittings were typically a quarter off, and too large for tin(II)."}, "notes": ["The parameters are for atoms at rest. Velocities are for the γ ray of 23.87 keV. The splitting has the sign of eQVzz, for the excited level's tabulated quadrupole moment Q of −132 mb (Stone, IAEA, INDC(NDS)-0833, 2021). A site's number counts its element's sites in the structure's order.", "The isomer shift is against CaSnO₃ or SnO₂, from the density at the nucleus by a straight line that is fitted to the measured shifts of 27 sites. How well it ranks similar crystals hasn't been tested.", "Spin–orbit coupling is left out, which can move the gradients at and beside Sn. In our tests it moved some heavy elements' by next to nothing, and Bi's in Bi₂Se₃ by over half.", "Where the asymmetry is near 1, the signs and Vzz's axis say little.", "The remaining notes are on the crystal's structure and ground state.", "r²SCAN puts grey tin, the reference for Sn, about 0.1 eV per atom too far below white tin, the metal (against the real difference in Mehl et al., arXiv:2010.07168). So a metal's formation energy can be about 0.1 eV too high for each Sn atom, as our fit to measured intermetallics also finds, with a wide scatter. That changes its energy above the hull only where elemental Sn is a competing phase."], "values": {"sites": {"Sn1": {"isomer_shift_mm_per_s": 2.15, "quadrupole_splitting_mm_per_s": -0.24, "Vzz_1e21_V_per_m2": 2.93, "asymmetry": 0, "Vzz_axis": "along c (towards a neighbouring Sn)"}, "Sn2": {"isomer_shift_mm_per_s": 2.27, "quadrupole_splitting_mm_per_s": 0.05}, "Sn3": {"isomer_shift_mm_per_s": 2.06, "quadrupole_splitting_mm_per_s": 0.3, "Vzz_1e21_V_per_m2": -3.64, "asymmetry": 0.21, "Vzz_axis": "at right angles to c"}, "Sn4": {"isomer_shift_mm_per_s": 2.37, "quadrupole_splitting_mm_per_s": 2.09, "Vzz_1e21_V_per_m2": -22.8, "asymmetry": 0.82, "Vzz_axis": "at right angles to c"}}, "mean_isomer_shift_mm_per_s": 2.25}, "structure": {"cell": {"a": 7.154, "c": 24.516}, "sites": [["Ba", "2a", 0, 0, 0], ["Ba", "4d", 0, 0.5, 0.25], ["Rh", "8g", 0, 0.5, 0.0889], ["Sn", "4e", 0, 0, 0.1976], ["Sn", "4e", 0, 0, 0.3108], ["Sn", "8j", 0.2136, 0.5, 0], ["Sn", "16m", 0.2433, 0.2433, 0.1241]], "relaxed_in": "r²SCAN", "starting_structure": "a guess, made by putting other elements into another crystal's structure, and relaxing or resizing it with learned potentials"}, "ground_state": {"method": "r²SCAN", "program": "dft", "energy_above_hull_meV_per_atom": 44, "magnetic_order": "none"}, "notes_on_the_results": {"notes": ["At Sn1, a coarser mesh of k-points changes the quadrupole splitting by 0.02 mm/s.", "At Sn2, a coarser mesh of k-points changes the quadrupole splitting by 0.03 mm/s.", "So its gradient, in 10²¹ V/m², isn't given as a value: Vzz = −0.61 along c (towards a neighbouring Sn) and η = 0.", "At Sn3, a coarser mesh of k-points changes the quadrupole splitting by 0.02 mm/s.", "By Löwdin's projections, Sn1's valence shell holds 1.40 s and 2.76 p electrons, of which the p orbital along the axis of Vzz holds 0.85 electrons, and the two across it 0.95 each on average; Sn3's valence shell holds 1.41 s and 2.55 p electrons, of which the p orbital along the axis of Vzz holds 0.86 electrons, and the two across it 0.85 each on average; Sn4's valence shell holds 1.53 s and 2.46 p electrons, of which the p orbital along the axis of Vzz holds 0.96 electrons, and the two across it 0.75 each on average. These counts move charge from anions to cations, so they compare only between sites with like neighbours, and to about 0.03 electron. In our tests such counts followed large changes of a gradient, but not always those of about 10%. In a few test crystals an s electron was worth about +3.6 mm/s of shift, and a p electron −0.4."]}, "run_times": {"this_property": ["r²SCAN single point with electric field gradients, 2 runs (23 atoms): 23 s (147 k-points) and 43 s (392 k-points) on 16 vCPUs (Intel Xeon).", "r²SCAN single point (23 atoms, 147 k-points): 33 s on 16 vCPUs (Intel Xeon).", "Together these used 26 vCPU-minutes."]}}